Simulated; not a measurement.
{"formula": "OsHBrCl6", "space_group": "P1", "property": "band gap", "method": {"name": "HSE06, without phonons or spin–orbit coupling", "program": "dft", "known_error": "In our one test on a magnet of a 4d or 5d metal HSE06's gap was about 2 eV wider than the measured one, and in 44 magnetic insulators of 3d metals it missed by 0.7 eV on average."}, "notes": ["Whether the gap is direct is judged in the zone of the magnetic cell, which is twice as large as the crystal's primitive cell and folds its bands.", "HSE06 with spin–orbit coupling isn't set up here for magnets.", "Spin–orbit coupling, which is left out, may change this gap.", "The remaining notes are on the crystal's structure and ground state.", "The ground state's two gaps alone don't show whether spin–orbit coupling has inverted the bands.", "The magnetic orders were compared without spin–orbit coupling, which is strong on Os, and can change which is lowest.", "r²SCAN+rVV10 can choose the wrong magnetic order, or give one to a crystal that really has none."], "caution": "The crystal's structure or ground state is in some doubt; see the notes after the results.", "values": {"band_gap_eV": 1.3, "gap_type": "indirect", "least_direct_gap_eV": 1.33, "band_gap_with_spin_orbit_eV": null}, "structure": {"cell": {"a": 6.059, "b": 6.063, "c": 7.265, "alpha": 91.14, "beta": 90.66, "gamma": 119.83}, "sites": [["Os", "1a", 0, 0, 0], ["H", "1a", 0.0029, 0.4936, 0.0203], ["Br", "1a", 0.3127, 0.1574, 0.5081], ["Cl", "1a", 0.0021, 0.6643, 0.8394], ["Cl", "1a", 0.008, 0.3435, 0.1731], ["Cl", "1a", 0.315, 0.3025, 0.8153], ["Cl", "1a", 0.3362, 0.0326, 0.183], ["Cl", "1a", 0.6966, 0.9832, 0.8077], ["Cl", "1a", 0.712, 0.7265, 0.2022]], "relaxed_in": "r²SCAN+rVV10", "starting_structure": "a calculated one from the Alexandria database"}, "ground_state": {"method": "r²SCAN+rVV10", "program": "dft", "energy_above_hull_meV_per_atom": 82, "band_gap_eV": 0.33, "band_gap_with_spin_orbit_eV": 0.29, "magnetic_order": "antiferromagnetic"}, "notes_on_the_results": {"notes": ["The remaining notes are on the crystal's structure and ground state.", "The crystal's relaxation began in space group C2 with 9 atoms in the primitive cell, and didn't keep that symmetry.", "The pattern of the opposed spins is in doubt, since the order that was lowest in rougher runs seems to lack a change of structure by which the ground state gained."]}, "run_times": {"this_property": ["HSE06 single point with band energies (18 atoms, 18 k-points, bands at 7 k-points, spin-polarised): 92 s on 16 vCPUs (Intel Xeon)."]}}